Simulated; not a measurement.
{"formula": "AgTaTe4", "space_group": "P-1", "property": "electric field gradients and quadrupole couplings", "method": {"name": "r²SCAN+rVV10", "program": "dft", "known_error": "In our tests on 74 crystals, 83 quadrupole couplings of various elements lay typically 10% from the measured ones, and within 25% four times in five, though small ones can be far off."}, "notes": ["The gradients are for atoms at rest. Vzz is the tensor's principal value of largest size. A coupling is the size of eQVzz/h, for the isotope's tabulated quadrupole moment Q (Stone, IAEA, INDC(NDS)-0833, 2021). A site's number counts its element's sites in the structure's order.", "Spin–orbit coupling is left out, which can move the gradients at and beside Ta and Te. In our tests it moved some heavy elements' by next to nothing, and Bi's in Bi₂Se₃ by over half.", "At Ag, Te1, Te2, Te3 and Te4, a coarser mesh of k-points may change the gradient by up to a quarter, or by 0.04 × 10²¹ V/m² where it is small.", "The remaining notes are on the crystal's structure and ground state.", "r²SCAN+rVV10 puts Cu's and Ag's filled d levels too high, so such a compound's gap is typically 0.6 to 1.1 eV too narrow, and can close."], "caution": "Some of these results are doubtful; see the notes after them.", "structure": {"cell": {"a": 6.616, "b": 6.635, "c": 7.874, "alpha": 107.45, "beta": 104.59, "gamma": 90.51}, "sites": [["Ag", "2i", 0.2113, 0.3824, 0.0413], ["Ta", "2i", 0.2491, 0.0031, 0.4985], ["Te", "2i", 0.0418, 0.3799, 0.6422], ["Te", "2i", 0.0917, 0.9775, 0.7991], ["Te", "2i", 0.4032, 0.7937, 0.1861], ["Te", "2i", 0.4622, 0.283, 0.368]], "relaxed_in": "r²SCAN+rVV10", "starting_structure": "a calculated one from the Alexandria database"}, "values": {"sites": {"Ag": {"Vzz_1e21_V_per_m2": -9.62, "asymmetry": 0.8}, "Ta": {"Vzz_1e21_V_per_m2": -9.15, "asymmetry": 0.71, "Vzz_axis": "at 43° to its shortest bond (to Te)", "isotope": "181Ta", "quadrupole_coupling_size_MHz": 702, "highest_NQR_line_MHz": 142}, "Te1": {"Vzz_1e21_V_per_m2": 33.3, "asymmetry": 0.21}, "Te2": {"Vzz_1e21_V_per_m2": -4.69, "asymmetry": 0.26}, "Te3": {"Vzz_1e21_V_per_m2": -21.3, "asymmetry": 0.25}, "Te4": {"Vzz_1e21_V_per_m2": 38.1, "asymmetry": 0.26}}}, "ground_state": {"method": "r²SCAN+rVV10", "program": "dft", "energy_above_hull_meV_per_atom": 40, "magnetic_order": "none"}, "notes_on_the_results": {"notes": ["By Löwdin's projections, Ta's d orbitals hold 4.10 electrons, and dxy + dx²−y² − (dxz + dyz)/2 − dz² is −0.03, with z along the axis of Vzz. These counts move charge from anions to cations, so they compare only between sites with like neighbours, and to about 0.03 electron. A positive imbalance makes Vzz more positive, but uneven p orbitals, which aren't counted, often outweigh it.", "Where the asymmetry is near 1, Vzz's sign and axis say little."]}, "run_times": {"this_property": ["r²SCAN+rVV10 single point with electric field gradients, 2 runs (12 atoms): 41 s (560 k-points) and 59 s (336 k-points) on 16 vCPUs.", "r²SCAN+rVV10 single point (12 atoms, 336 k-points): 76 s on 16 vCPUs (Intel Xeon).", "Together these used 47 vCPU-minutes."]}}